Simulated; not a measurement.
{"material": "amorphous SiO₂/largely crystalline HfO₂ with an oxide layer of 75% P and 25% Ba", "family": "dipole layers between amorphous silica and largely crystalline hafnia", "design": {"dopant": "P", "codopant": "Ba", "share": 25}, "added_cations_1e14_per_cm2": {"Ba": 1.81, "P": 5.44}, "method": "Learned potentials made this structure. NEP89 quenched the two films, and PET-MAD relaxed them, and then, with every mass set to 25 u, melted the middle of the stack at 5000 K, held it at 3200 K for 4.5 ps, cooled it to 1400 K in 9 ps and then to 100 K, and relaxed it. r²SCAN at 500 eV (PAW, Γ point, dipole correction) then relaxed it for up to 12 steps, towards 0.12 eV/Å. Atoms tagged 0 stayed where the potentials put them, and those tagged 2 moved as one body. The undoped stacks' and crystalline oxides' values were calculated beforehand in the DFT code, with the same PAW files. A threshold shift is the vacuum step of a blank, which is the same stack with a layer of HfO₂, less this stack's. In trials with P alone, no chain of bonds joined the silica to the hafnia in 3 of 16 cells. The shift of such a cell is that of two separate faces with the oxide between them, and not of a bonded gate stack.", "check_against_measurements": "This method missed its check: for six elements, differences between mean shifts were 0.32 V off, where 0.25 was allowed and predicting no change gives 0.44. That supports a large change's direction, and not its size. The other quantities are unchecked. No measured shift was compared for Ba. No measured shift was compared for P.", "limits": "There is no silicon channel, gate metal or fixed charge, and the layer was put at the interface by hand. The potentials have no explicit long-range electrostatics. PET-MAD's energies favour large dipoles more than r²SCAN's do, so it probably exaggerates differences between layers. The slab's free faces can set its gap. The melt's height is fixed by an assumed volume for each oxide, which the added thickness mostly repeats.", "note": "This is one small glass. Its step scatters from glass to glass by 0.6 to 1.2 V, depending on the layer, so only the mean of many is a prediction. A state's shares are as the DFT code divides it among the atoms, and another division would give other shares.", "zero_of_the_shifts": "The blank only adds HfO₂ to HfO₂, which should shift nothing, yet its vacuum step lies 0.26 ± 0.05 V from that of the stack with no layer, for an unknown cause. So the zero of these shifts is unsure by about that much, and those from the blank were mostly more negative than the measured ones.", "threshold_shift_of_all_cells_V": {"mean": -0.817, "standard_error": 0.097, "cells": 127, "mean_from_the_stack_with_no_layer": -0.553}, "left_out_of_the_mean_because": "the gap was under 0.2 eV", "r2SCAN": {"vacuum_step_hafnia_less_silica_eV": 1.947, "slab_gap_eV": 0.031, "highest_filled_state_shares": {"O": 0.95, "Si": 0.0, "Hf": 0.05, "Ba": 0.0, "P": 0.0}, "lowest_empty_state_shares": {"O": 0.41, "Si": 0.58, "Hf": 0.0, "Ba": 0.0, "P": 0.0}, "threshold_shift_V": -2.974, "largest_force_left_eV_per_angstrom": 0.113, "dopants": {"Ba": {"effective_coordination_number": 7.37, "oxygen_bond_angstrom": 2.789, "share_of_its_oxygens_on_Si": 0.13, "share_of_its_oxygens_on_Hf": 0.53}, "P": {"effective_coordination_number": 3.82, "oxygen_bond_angstrom": 1.534, "share_of_its_oxygens_on_Si": 0.38, "share_of_its_oxygens_on_Hf": 0.38}}, "Si_O_Si_bridges": 43, "oxygens_on_one_Si": 9, "O_O_bonds": 0}, "structure_from_the_learned_potentials": {"cell_angstrom": [10.5, 10.5, 30.0], "elements": "O Si O Si O O O O O O Si O Si O O O O Si O Si O O O Si O O Si O O O O Si Si Si O O Si O Si O O O O O O O Si Si Si O Si O Si Si O Si O O O O Si O Si Si O O O O O O Si O O Hf O O O O O O O Hf O O Hf O O Hf Hf Hf Hf O O O O O Hf O O O O O Hf O Hf Hf Hf O Hf O Hf Hf O O O Hf O Hf Hf O O O O Hf O O O O O O Hf O O Hf O O Hf O O Hf Hf O O O O O O O O Ba O P O O P O P O O O Ba O O P O P P O O", "tags": "1000110001011011010110111001100111110001110011100010011110000100000001001121121222111222111222112121122121211221121121122122122221122211211222111111111111111111111111111", "positions_angstrom": [[1.548, 3.567, 9.862], [8.499, 0.38, 6.414], [6.005, 5.307, 8.007], [9.253, 5.872, 6.95], [6.446, 1.942, 11.809], [7.02, 3.448, 9.785], [2.183, 1.842, 8.195], [8.112, 10.235, 7.858], [0.698, 2.908, 6.275], [4.847, 10.146, 14.614], [9.8, 2.844, 7.122], [9.086, 5.713, 10.671], [1.04, 2.12, 9.287], [5.594, 0.103, 7.388], [2.645, 3.863, 12.162], [8.853, 1.579, 10.904], [1.512, 9.627, 7.864], [7.741, 8.431, 12.021], [10.091, 1.973, 8.458], [9.385, 7.077, 9.858], [4.316, 4.039, 9.804], [7.318, 10.379, 5.402], [6.077, 0.08, 9.974], [2.848, 4.309, 10.576], [2.573, 10.138, 13.504], [7.854, 5.862, 6.117], [1.434, 7.113, 6.1], [0.51, 8.781, 14.233], [2.777, 8.352, 9.839], [1.994, 0.681, 5.835], [9.397, 4.352, 7.488], [2.073, 8.614, 13.808], [10.283, 1.264, 11.671], [1.243, 3.703, 13.036], [2.849, 7.996, 15.073], [7.071, 9.88, 12.16], [5.011, 2.874, 6.2], [5.503, 6.865, 5.899], [4.252, 7.87, 5.907], [8.369, 8.22, 10.507], [2.126, 7.775, 12.403], [0.876, 1.051, 10.482], [9.069, 6.907, 8.213], [4.816, 9.271, 5.191], [0.397, 7.494, 10.292], [2.55, 5.895, 10.557], [7.679, 2.727, 11.11], [2.5, 8.381, 8.256], [2.096, 2.129, 6.591], [8.59, 2.023, 6.392], [1.934, 7.357, 10.843], [5.71, 4.23, 5.618], [5.738, 3.947, 8.883], [9.211, 5.088, 12.175], [8.459, 3.682, 12.096], [6.012, 0.421, 11.628], [0.254, 4.951, 12.626], [1.685, 7.072, 7.72], [0.053, 6.23, 5.982], [9.991, 10.393, 6.108], [1.025, 9.971, 6.334], [6.614, 7.315, 12.296], [6.66, 10.376, 8.57], [6.28, 5.552, 6.406], [3.852, 8.416, 7.374], [5.303, 1.534, 5.318], [3.381, 3.003, 6.166], [5.571, 2.79, 7.744], [1.128, 8.597, 5.505], [0.395, 2.377, 12.649], [5.718, 0.02, 5.765], [2.946, 6.941, 5.414], [1.657, 3.466, 17.161], [9.645, 0.825, 17.265], [6.425, 9.088, 22.989], [9.796, 7.859, 18.947], [10.121, 10.452, 19.168], [6.422, 3.842, 22.99], [9.988, 2.452, 18.718], [8.175, 3.515, 24.801], [8.174, 8.767, 24.802], [4.672, 4.956, 23.284], [3.226, 2.595, 19.45], [1.132, 2.446, 20.768], [9.916, 1.266, 20.717], [9.923, 9.09, 22.985], [1.181, 1.073, 24.749], [8.173, 10.204, 23.276], [1.174, 3.778, 19.284], [4.602, 4.141, 19.313], [8.234, 3.79, 19.445], [9.926, 1.115, 22.794], [4.675, 1.073, 24.748], [2.921, 3.843, 22.991], [1.327, 7.663, 20.362], [1.593, 3.721, 14.632], [4.675, 10.203, 23.276], [6.486, 8.353, 19.275], [1.172, 3.513, 24.809], [8.125, 5.205, 21.064], [2.737, 10.134, 19.09], [6.424, 6.366, 22.799], [2.923, 7.619, 24.38], [8.231, 7.625, 20.898], [2.923, 2.366, 24.376], [4.721, 9.329, 19.27], [9.924, 2.369, 24.377], [3.802, 6.222, 16.536], [1.014, 8.99, 18.661], [1.169, 8.766, 24.803], [1.174, 4.954, 23.283], [9.941, 6.518, 20.586], [4.403, 7.595, 20.316], [2.926, 1.12, 22.788], [9.947, 4.975, 19.235], [2.816, 6.424, 20.727], [4.669, 3.513, 24.804], [6.488, 6.614, 20.601], [2.765, 1.012, 20.694], [9.927, 3.838, 22.99], [8.166, 1.076, 24.746], [1.147, 5.155, 21.136], [1.18, 6.326, 24.752], [1.172, 10.206, 23.275], [8.501, 2.634, 20.897], [2.928, 6.369, 22.796], [2.922, 9.094, 22.994], [9.923, 6.365, 22.799], [8.175, 6.325, 24.754], [8.377, 10.358, 21.075], [8.336, 9.199, 19.437], [6.422, 1.116, 22.79], [4.675, 8.763, 24.802], [6.424, 7.617, 24.381], [7.52, 2.301, 17.82], [4.496, 10.392, 20.995], [9.924, 7.622, 24.378], [4.083, 8.673, 17.259], [4.662, 5.102, 21.115], [6.422, 2.368, 24.374], [8.176, 4.955, 23.281], [4.674, 6.323, 24.758], [1.147, 10.437, 21.225], [6.432, 5.2, 19.113], [5.513, 0.6, 18.222], [3.69, 1.814, 14.023], [6.295, 6.378, 14.674], [6.015, 2.619, 19.696], [8.339, 5.9, 13.263], [4.599, 4.379, 14.984], [8.168, 10.114, 17.658], [3.984, 0.383, 13.669], [10.441, 2.224, 15.855], [4.506, 0.252, 12.136], [6.735, 6.049, 13.298], [5.103, 2.974, 17.438], [3.195, 7.582, 16.618], [10.228, 4.784, 16.058], [2.833, 5.162, 19.134], [1.859, 7.623, 17.382], [3.069, 0.981, 16.71], [6.024, 4.891, 12.666], [8.855, 8.466, 13.208], [9.754, 9.596, 13.824], [0.797, 10.22, 17.02], [0.602, 3.607, 15.998], [6.07, 2.026, 18.249], [9.188, 10.402, 14.908], [10.153, 10.382, 12.508]]}, "structure_after_r2SCAN": {"cell_angstrom": [10.5, 10.5, 30.0], "elements": "O Si O Si O O O O O O Si O Si O O O O Si O Si O O O Si O O Si O O O O Si Si Si O O Si O Si O O O O O O O Si Si Si O Si O Si Si O Si O O O O Si O Si Si O O O O O O Si O O Hf O O O O O O O Hf O O Hf O O Hf Hf Hf Hf O O O O O Hf O O O O O Hf O Hf Hf Hf O Hf O Hf Hf O O O Hf O Hf Hf O O O O Hf O O O O O O Hf O O Hf O O Hf O O Hf Hf O O O O O O O O Ba O P O O P O P O O O Ba O O P O P P O O", "tags": "1000110001011011010110111001100111110001110011100010011110000100000001001121121222111222111222112121122121211221121121122122122221122211211222111111111111111111111111111", "positions_angstrom": [[1.507, 3.582, 9.783], [8.499, 0.38, 6.414], [6.005, 5.307, 8.007], [9.253, 5.872, 6.95], [6.436, 2.003, 11.913], [6.998, 3.443, 9.786], [2.183, 1.842, 8.195], [8.112, 10.235, 7.858], [0.698, 2.908, 6.275], [4.84, 10.337, 14.316], [9.8, 2.844, 7.122], [8.972, 5.804, 10.652], [1.032, 2.112, 9.268], [5.594, 0.103, 7.388], [2.625, 3.983, 12.024], [8.801, 1.588, 10.875], [1.512, 9.627, 7.864], [7.656, 8.487, 11.843], [10.091, 1.973, 8.458], [9.334, 7.134, 9.827], [4.29, 4.037, 9.723], [7.318, 10.379, 5.402], [6.107, 0.461, 9.888], [2.824, 4.342, 10.439], [2.556, 9.964, 13.274], [7.854, 5.862, 6.117], [1.434, 7.113, 6.1], [0.463, 8.678, 14.035], [2.76, 8.38, 9.828], [1.994, 0.681, 5.835], [9.397, 4.352, 7.488], [2.039, 8.474, 13.657], [10.252, 1.273, 11.583], [1.199, 3.785, 12.844], [2.811, 7.77, 14.839], [6.974, 9.915, 12.018], [5.011, 2.874, 6.2], [5.503, 6.865, 5.899], [4.252, 7.87, 5.907], [8.321, 8.33, 10.339], [2.09, 7.587, 12.294], [0.863, 1.015, 10.419], [9.069, 6.907, 8.213], [4.816, 9.271, 5.191], [0.355, 7.524, 10.219], [2.51, 5.908, 10.288], [7.645, 2.754, 11.134], [2.5, 8.381, 8.256], [2.096, 2.129, 6.591], [8.59, 2.023, 6.392], [1.891, 7.322, 10.733], [5.71, 4.23, 5.618], [5.738, 3.947, 8.883], [9.136, 5.154, 12.148], [8.479, 3.708, 12.066], [5.951, 0.526, 11.545], [0.214, 5.05, 12.474], [1.685, 7.072, 7.72], [0.053, 6.23, 5.982], [9.991, 10.393, 6.108], [1.025, 9.971, 6.334], [6.556, 7.344, 12.053], [6.66, 10.376, 8.57], [6.28, 5.552, 6.406], [3.852, 8.416, 7.374], [5.303, 1.534, 5.318], [3.381, 3.003, 6.166], [5.571, 2.79, 7.744], [1.128, 8.597, 5.505], [0.368, 2.461, 12.447], [5.718, 0.02, 5.765], [2.946, 6.941, 5.414], [1.517, 3.394, 16.806], [9.556, 0.563, 16.801], [6.357, 8.74, 22.429], [9.786, 7.635, 18.483], [9.964, 10.226, 18.683], [6.354, 3.493, 22.43], [9.894, 2.215, 18.228], [8.107, 3.167, 24.241], [8.106, 8.419, 24.242], [4.604, 4.608, 22.724], [3.175, 2.333, 18.924], [1.061, 2.112, 20.282], [9.783, 1.03, 20.21], [9.855, 8.741, 22.425], [1.113, 0.725, 24.189], [8.105, 9.856, 22.716], [1.087, 3.547, 18.886], [4.528, 3.915, 18.742], [8.142, 3.533, 18.895], [9.858, 0.767, 22.234], [4.607, 0.725, 24.188], [2.853, 3.494, 22.431], [1.235, 7.373, 19.981], [1.572, 3.763, 14.403], [4.607, 9.855, 22.716], [6.437, 8.046, 18.768], [1.104, 3.165, 24.249], [8.026, 4.908, 20.505], [2.781, 9.933, 18.556], [6.356, 6.018, 22.239], [2.855, 7.271, 23.82], [8.161, 7.328, 20.388], [2.855, 2.018, 23.816], [4.736, 9.098, 18.778], [9.856, 2.021, 23.817], [3.741, 5.947, 16.245], [0.979, 8.866, 18.454], [1.101, 8.418, 24.243], [1.106, 4.606, 22.723], [9.866, 6.248, 20.064], [4.329, 7.353, 19.798], [2.858, 0.771, 22.228], [9.859, 4.725, 18.709], [2.77, 6.171, 20.2], [4.601, 3.165, 24.244], [6.416, 6.322, 20.068], [2.723, 0.752, 20.17], [9.859, 3.49, 22.43], [8.098, 0.728, 24.186], [1.084, 4.842, 20.593], [1.112, 5.978, 24.192], [1.104, 9.857, 22.715], [8.368, 2.366, 20.355], [2.86, 6.021, 22.236], [2.854, 8.746, 22.434], [9.855, 6.017, 22.239], [8.107, 5.977, 24.194], [8.275, 10.068, 20.556], [8.265, 8.899, 18.919], [6.354, 0.768, 22.23], [4.607, 8.415, 24.242], [6.356, 7.269, 23.821], [7.466, 2.043, 17.204], [4.463, 10.137, 20.494], [9.856, 7.273, 23.818], [4.201, 8.392, 16.842], [4.614, 4.81, 20.551], [6.354, 2.02, 23.814], [8.108, 4.607, 22.721], [4.606, 5.974, 24.198], [1.114, 10.048, 20.556], [6.352, 4.963, 18.531], [5.459, 0.369, 17.676], [3.371, 1.783, 13.63], [5.987, 6.368, 14.35], [5.984, 2.398, 19.092], [8.201, 5.936, 13.203], [4.463, 4.203, 14.585], [8.069, 9.844, 17.158], [3.848, 0.392, 13.377], [10.597, 1.942, 15.407], [4.399, 0.288, 11.85], [6.6, 6.065, 13.044], [5.048, 2.726, 16.85], [3.206, 7.336, 16.369], [9.925, 4.406, 15.595], [2.76, 4.898, 18.637], [1.938, 7.455, 17.204], [2.887, 0.886, 16.386], [6.01, 4.909, 12.293], [8.831, 8.446, 12.957], [9.742, 9.521, 13.629], [0.739, 9.972, 16.658], [0.494, 3.404, 15.642], [6.024, 1.783, 17.662], [9.104, 10.308, 14.682], [10.186, 10.379, 12.391]]}, "run_times": ["melt and quench of 2 cells with the learned potential PET-MAD, 64 runs (169 atoms): 2,009 to 7,471 s each on 4 vCPUs (AMD EPYC, Intel Xeon).", "r²SCAN relaxation, 128 runs (169 atoms): 152 to 1,384 s each on 16 vCPUs (AMD EPYC, Intel Xeon).", "HSE06 single point, 4 runs (169 atoms): 619 to 763 s each on 16 vCPUs (AMD EPYC)."]}